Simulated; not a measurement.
{"material": "amorphous Zn₀.₆Zr₀.₄O₀.₈₅N₀.₃₇ on InGaAs₂", "family": "amorphous insulators on silicon, germanium and other cubic channels", "design": {"channel": "InGaAs2", "host": "Zn", "guest": "Zr", "share": 0.4, "nitrogen": 0.3}, "what": "one periodic stack of amorphous Zn₀.₆Zr₀.₄O₀.₈₅N₀.₃₇ and InGaAs₂(001), with two interfaces", "formula": "Ga24In24Zn45Zr30As40N30O72", "method": "A stack is periodic, with two abrupt interfaces on InGaAs₂(001), and has no native oxide, interlayer, hydrogen or fixed charge. Both of the channel's faces end in Ga and In. The insulator has just enough extra anions to take the electrons of the faces' cut bonds. The channel is an unstrained, ordered cell of eight atoms, and not a random alloy. The insulator was melted and quenched between the faces by the learned potential PET-MAD, with every mass set to 25 u, under restraints that keep the channel whole, its back bonds free of anions, the anions apart and the film unpolarised. Then r²SCAN relaxed it for up to about eight steps at one k-point, with the channel's inner planes held, and lined up the two sides by the potentials at their atoms. The insulator's edges are medians over 6 cells of the glass alone, which PET-MAD quenched and r²SCAN relaxed. They are from PBE0 with 1/ε∞ of exact exchange, in one snapshot of PET-MAD's zero-point and 300 K vibrations. The channel's edges are HSE06's at r²SCAN's lattice, with the valence edge raised as spin–orbit coupling raises r²SCAN's. The code is our DFT code, but for the channel's lattice and spin–orbit shift and the glass's ε∞, which are VASP's.", "check_against_measurements": {"summary": "This method failed its check, against internal photoemission from one group on 12 channels and photoemission from seven groups on silicon. Between channels, a change in the insulator's conduction edge over the channel's valence edge was 0.68 eV off (root mean square), where 0.5 was allowed and predicting no change gives 0.70. A change of insulator was 0.69 eV off for electrons, against 0.64, and 0.87 for holes, against 0.92. Without silica, both were about twice as far off as predicting no change. Against internal photoemission, the conduction edges of insulators other than silica lay 0.5 eV too low on silicon, on average, and 0.5 eV too high on germanium. Barriers for holes were 0.7 eV too high on average, and Al₂O₃'s and HfO₂'s on silicon 0.9 to 2.3 eV too high. Nine of the alloy channels weren't compared, SiGe among them. The channel's gap, which the barrier for electrons subtracts, is unchecked, as are the density, the permittivity and the bonds.", "properties": {}}, "caveats": ["The potential feels no long-range field, and it sets where the ions near the interface end up, and so the interface's dipole. Melting eight pairs again in r²SCAN moved their mean barriers by up to 0.7 eV, and the standard errors leave that out.", "A stack has a gap if r²SCAN gives it over 0.3 eV at its one k-point. The others are averaged in, and the mean is unsound if they are the majority.", "By our own rule, a cell is partly crystallised if its cations' strongest Bragg peak is over half a perfect crystal's. Glassy ones have 0.15 to 0.4 of it, and some lie between.", "The hybrid's gaps of these glasses can miss those of real films by about 2 eV either way. Silica's is 9.9 eV against a measured 8.9 (Afanas'ev and Stesmans, 2000)."], "this_stack": {"electron_barrier_ev": 1.878, "hole_barrier_ev": 0.965, "r2scan_gap_at_one_k_point_ev": 1.37}, "mean_of_all_stacks": {"electron_barrier_ev": 1.586, "hole_barrier_ev": 1.257, "percent_with_a_gap": 100.0}, "partly_crystallised": false, "strongest_bragg_peak_of_the_cations": 0.16, "mean_atom_of_the_channel_faces": {"bonds_to_insulator_anions": 1.938, "bonds_to_insulator_cations": 0.625, "bonds_along_the_face": 0.0, "share_with_under_four_bonds": 0.0}, "largest_force_left_ev_angstrom": 0.07, "quench_ps": 15.0, "structure_from_learned_potential": {"lattice_angstrom": [[11.782, 0.0, 0.0], [0.0, 11.782, 0.0], [0.0, 0.0, 35.31]], "sites_fractional": [["Ga", 0.9783, 0.0159, 0.4101], ["In", 0.1996, 0.1823, 0.4248], ["Ga", 0.998, 0.4895, 0.4146], ["In", 0.272, 0.783, 0.418], ["Ga", 0.5073, 0.9987, 0.4141], ["In", 0.774, 0.3028, 0.4203], ["Ga", 0.4937, 0.5417, 0.4217], ["In", 0.7887, 0.7834, 0.4146], ["As", 0.1237, 0.3604, 0.3793], ["As", 0.383, 0.1328, 0.3782], ["As", 0.1139, 0.8836, 0.3764], ["As", 0.3793, 0.6391, 0.3742], ["As", 0.6095, 0.3954, 0.3815], ["As", 0.8697, 0.1494, 0.3728], ["As", 0.6208, 0.8701, 0.3753], ["As", 0.8962, 0.6304, 0.3753], ["Ga", 0.0025, 0.2532, 0.3329], ["In", 0.255, 0.0048, 0.3342], ["Ga", 0.0077, 0.7549, 0.3332], ["In", 0.2491, 0.4966, 0.3349], ["Ga", 0.5003, 0.258, 0.3364], ["In", 0.75, 0.0045, 0.3333], ["Ga", 0.5025, 0.7514, 0.3322], ["In", 0.7504, 0.5032, 0.3352], ["As", 0.1151, 0.125, 0.292], ["As", 0.385, 0.375, 0.292], ["As", 0.1151, 0.625, 0.292], ["As", 0.385, 0.875, 0.292], ["As", 0.6151, 0.125, 0.292], ["As", 0.885, 0.375, 0.292], ["As", 0.6151, 0.625, 0.292], ["As", 0.885, 0.875, 0.292], ["Ga", 0.0, 0.0, 0.2502], ["In", 0.25, 0.25, 0.2502], ["Ga", 0.0, 0.5, 0.2502], ["In", 0.25, 0.75, 0.2502], ["Ga", 0.5, 0.0, 0.2502], ["In", 0.75, 0.25, 0.2502], ["Ga", 0.5, 0.5, 0.2502], ["In", 0.75, 0.75, 0.2502], ["As", 0.1151, 0.375, 0.2085], ["As", 0.385, 0.125, 0.2085], ["As", 0.1151, 0.875, 0.2085], ["As", 0.385, 0.625, 0.2085], ["As", 0.6151, 0.375, 0.2085], ["As", 0.885, 0.125, 0.2085], ["As", 0.6151, 0.875, 0.2085], ["As", 0.885, 0.625, 0.2085], ["Ga", 0.0, 0.25, 0.1668], ["In", 0.25, 0.0, 0.1668], ["Ga", 0.0, 0.75, 0.1668], ["In", 0.25, 0.5, 0.1668], ["Ga", 0.5, 0.25, 0.1668], ["In", 0.75, 0.0, 0.1668], ["Ga", 0.5, 0.75, 0.1668], ["In", 0.75, 0.5, 0.1668], ["As", 0.1151, 0.125, 0.1251], ["As", 0.385, 0.375, 0.1251], ["As", 0.1151, 0.625, 0.1251], ["As", 0.385, 0.875, 0.1251], ["As", 0.6151, 0.125, 0.1251], ["As", 0.885, 0.375, 0.1251], ["As", 0.6151, 0.625, 0.1251], ["As", 0.885, 0.875, 0.1251], ["Ga", 0.9936, 0.0022, 0.0847], ["In", 0.2517, 0.2542, 0.0823], ["Ga", 0.995, 0.509, 0.0848], ["In", 0.2466, 0.7537, 0.0826], ["Ga", 0.5022, 0.9972, 0.0846], ["In", 0.753, 0.2452, 0.0814], ["Ga", 0.5087, 0.494, 0.0849], ["In", 0.7511, 0.7509, 0.0808], ["As", 0.1113, 0.3905, 0.0441], ["As", 0.3998, 0.1271, 0.0431], ["As", 0.1138, 0.8889, 0.0428], ["As", 0.3929, 0.6121, 0.038], ["As", 0.6197, 0.3806, 0.038], ["As", 0.8897, 0.1183, 0.0382], ["As", 0.6094, 0.877, 0.0405], ["As", 0.9042, 0.6437, 0.0375], ["Ga", 0.0078, 0.2633, 0.9997], ["In", 0.2297, 0.0448, 0.0077], ["Ga", 0.0339, 0.776, 0.9907], ["In", 0.1947, 0.5455, 0.9991], ["Ga", 0.5098, 0.2291, 0.9935], ["In", 0.7295, 0.0133, 0.9969], ["Ga", 0.508, 0.7391, 0.9981], ["In", 0.8043, 0.4734, 0.0075], ["O", 0.2532, 0.709, 0.5432], ["O", 0.9264, 0.1688, 0.5912], ["Zn", 0.4212, 0.4462, 0.9987], ["O", 0.7004, 0.8023, 0.7476], ["Zr", 0.0921, 0.4844, 0.6442], ["N", 0.0331, 0.4368, 0.7567], ["O", 0.3449, 0.5758, 0.8108], ["N", 0.8844, 0.3438, 0.9763], ["O", 0.0961, 0.5325, 0.4562], ["O", 0.9219, 0.5718, 0.6184], ["O", 0.4376, 0.2612, 0.5104], ["N", 0.6792, 0.6961, 0.6356], ["Zr", 0.1414, 0.0389, 0.7135], ["Zn", 0.2603, 0.5235, 0.4521], ["Zr", 0.8481, 0.8719, 0.73], ["O", 0.2035, 0.8868, 0.6919], ["O", 0.0512, 0.567, 0.8773], ["O", 0.4401, 0.8548, 0.5149], ["O", 0.0648, 0.0088, 0.8358], ["O", 0.7611, 0.2283, 0.4738], ["Zr", 0.9415, 0.2839, 0.7191], ["Zn", 0.6219, 0.6667, 0.7334], ["O", 0.7366, 0.9559, 0.6923], ["Zr", 0.8162, 0.6064, 0.659], ["Zn", 0.5929, 0.9145, 0.724], ["O", 0.5588, 0.4935, 0.6], ["N", 0.2764, 0.684, 0.4692], ["O", 0.1309, 0.6714, 0.6432], ["Zn", 0.925, 0.1613, 0.4848], ["N", 0.1442, 0.1906, 0.9787], ["O", 0.0561, 0.5632, 0.5326], ["Zr", 0.2186, 0.9113, 0.8274], ["Zn", 0.0908, 0.0021, 0.4898], ["O", 0.3926, 0.4318, 0.4488], ["O", 0.8737, 0.9257, 0.4342], ["Zr", 0.2448, 0.2928, 0.94], ["Zn", 0.7623, 0.8515, 0.6423], ["O", 0.2117, 0.9552, 0.9554], ["Zn", 0.5367, 0.2326, 0.8445], ["N", 0.5557, 0.0922, 0.874], ["Zn", 0.0554, 0.4021, 0.8752], ["O", 0.3631, 0.8521, 0.7984], ["Zn", 0.6172, 0.0711, 0.9223], ["Zr", 0.9137, 0.5658, 0.7469], ["Zn", 0.4052, 0.0106, 0.7817], ["Zr", 0.0461, 0.2438, 0.5599], ["O", 0.5089, 0.5966, 0.7627], ["N", 0.0356, 0.3836, 0.5969], ["N", 0.2165, 0.3661, 0.6593], ["Zn", 0.8807, 0.8889, 0.4894], ["Zn", 0.2572, 0.9365, 0.6413], ["N", 0.6133, 0.7151, 0.5374], ["N", 0.7274, 0.945, 0.9375], ["O", 0.2172, 0.4229, 0.8561], ["O", 0.1823, 0.3469, 0.5218], ["O", 0.9728, 0.3773, 0.6712], ["N", 0.8649, 0.1848, 0.6769], ["Zn", 0.6831, 0.3059, 0.7763], ["O", 0.9852, 0.0585, 0.9112], ["Zr", 0.5276, 0.0874, 0.6185], ["O", 0.1286, 0.2215, 0.8205], ["O", 0.2467, 0.535, 0.5995], ["Zn", 0.925, 0.512, 0.5683], ["O", 0.4351, 0.6939, 0.595], ["Zn", 0.7607, 0.2536, 0.9684], ["N", 0.3973, 0.3176, 0.9703], ["Zr", 0.0652, 0.7497, 0.6911], ["O", 0.2708, 0.1549, 0.7041], ["O", 0.3217, 0.073, 0.8242], ["Zn", 0.6826, 0.8003, 0.9496], ["O", 0.7544, 0.5636, 0.7156], ["O", 0.272, 0.6696, 0.897], ["O", 0.4163, 0.8043, 0.9615], ["N", 0.1378, 0.746, 0.8252], ["Zr", 0.4303, 0.4379, 0.7783], ["O", 0.1256, 0.0943, 0.5338], ["O", 0.3209, 0.2018, 0.8966], ["Zn", 0.9371, 0.4094, 0.8039], ["N", 0.5304, 0.6178, 0.4678], ["Zr", 0.7811, 0.3654, 0.5166], ["O", 0.8927, 0.4167, 0.4441], ["O", 0.1013, 0.2534, 0.8986], ["O", 0.6644, 0.4491, 0.4815], ["Zn", 0.406, 0.5206, 0.5876], ["O", 0.3608, 0.0548, 0.5418], ["Zn", 0.4009, 0.0411, 0.8743], ["Zn", 0.1603, 0.4606, 0.5613], ["O", 0.2938, 0.9109, 0.882], ["Zr", 0.6334, 0.344, 0.5994], ["Zr", 0.4098, 0.9979, 0.4861], ["O", 0.573, 0.9205, 0.6331], ["O", 0.0533, 0.8424, 0.498], ["O", 0.4997, 0.7716, 0.7025], ["O", 0.9334, 0.3177, 0.8475], ["Zn", 0.1223, 0.5994, 0.9243], ["Zr", 0.1334, 0.6925, 0.5038], ["Zr", 0.7927, 0.0568, 0.5738], ["Zr", 0.0046, 0.1637, 0.8611], ["N", 0.6133, 0.03, 0.5625], ["N", 0.4297, 0.3264, 0.822], ["O", 0.9922, 0.582, 0.6921], ["Zn", 0.2278, 0.9909, 0.5644], ["O", 0.6244, 0.3221, 0.5393], ["N", 0.5592, 0.0434, 0.4636], ["Zr", 0.283, 0.2073, 0.5259], ["O", 0.6291, 0.6768, 0.9726], ["Zn", 0.1318, 0.7669, 0.7705], ["Zr", 0.5008, 0.4166, 0.4957], ["N", 0.1688, 0.8787, 0.5969], ["N", 0.4923, 0.0384, 0.7384], ["Zn", 0.0149, 0.8998, 0.6014], ["N", 0.869, 0.9452, 0.6126], ["Zn", 0.4098, 0.0608, 0.6913], ["O", 0.5657, 0.1535, 0.672], ["Zn", 0.5881, 0.8771, 0.5448], ["Zn", 0.3244, 0.7596, 0.7059], ["Zn", 0.7211, 0.1161, 0.6764], ["O", 0.8998, 0.5793, 0.8041], ["Zr", 0.2241, 0.5996, 0.8488], ["N", 0.8398, 0.031, 0.5157], ["O", 0.8988, 0.8085, 0.8658], ["Zn", 0.9381, 0.0448, 0.6563], ["O", 0.1856, 0.4515, 0.9461], ["O", 0.3397, 0.7823, 0.6493], ["Zr", 0.282, 0.2635, 0.8443], ["N", 0.1965, 0.6805, 0.7285], ["N", 0.9491, 0.3013, 0.516], ["O", 0.7968, 0.3707, 0.5791], ["Zr", 0.5157, 0.7708, 0.6438], ["O", 0.712, 0.178, 0.6118], ["Zr", 0.8772, 0.3013, 0.6294], ["Zr", 0.2798, 0.8133, 0.9319], ["O", 0.1026, 0.0995, 0.656], ["N", 0.1532, 0.6948, 0.9678], ["O", 0.1602, 0.9485, 0.7673], ["Zn", 0.6715, 0.4093, 0.7036], ["Zn", 0.1357, 0.299, 0.7706], ["Zn", 0.2699, 0.3331, 0.7075], ["O", 0.2203, 0.2155, 0.5835], ["Zn", 0.4139, 0.7077, 0.7853], ["N", 0.3612, 0.0647, 0.6381], ["O", 0.3722, 0.9205, 0.4358], ["Zn", 0.1083, 0.0762, 0.9413], ["O", 0.8752, 0.7614, 0.6777], ["Zr", 0.8851, 0.9212, 0.9095], ["Zr", 0.6956, 0.6302, 0.496], ["N", 0.0508, 0.1712, 0.7438], ["N", 0.0492, 0.1021, 0.4487], ["Zr", 0.2552, 0.7158, 0.6031], ["O", 0.814, 0.5349, 0.5268], ["O", 0.6845, 0.2267, 0.8203], ["O", 0.7336, 0.4039, 0.6518], ["N", 0.2766, 0.3906, 0.7564], ["Zn", 0.1797, 0.5261, 0.7457], ["Zn", 0.7002, 0.0873, 0.8473], ["O", 0.4927, 0.2417, 0.5945], ["O", 0.8904, 0.9629, 0.7762], ["O", 0.4182, 0.5162, 0.5317], ["N", 0.5648, 0.3502, 0.7406], ["O", 0.8486, 0.0478, 0.859], ["Zn", 0.5449, 0.1687, 0.5411], ["Zn", 0.9795, 0.6796, 0.8402], ["Zr", 0.4214, 0.6862, 0.5097], ["Zn", 0.7052, 0.0664, 0.4841], ["Zn", 0.6265, 0.6426, 0.5856], ["Zn", 0.0328, 0.057, 0.7825], ["O", 0.9496, 0.8404, 0.9534], ["O", 0.9666, 0.7389, 0.746], ["O", 0.8228, 0.3574, 0.7527], ["O", 0.7942, 0.7488, 0.4732], ["Zn", 0.9049, 0.9182, 0.8265], ["O", 0.2821, 0.1239, 0.4748], ["Zr", 0.2331, 0.1992, 0.6402], ["N", 0.6356, 0.1569, 0.9701], ["Zn", 0.0288, 0.4238, 0.492], ["Zn", 0.5364, 0.1946, 0.7302], ["O", 0.9924, 0.9372, 0.6995]]}, "structure_after_r2scan": {"lattice_angstrom": [[11.782, 0.0, 0.0], [0.0, 11.782, 0.0], [0.0, 0.0, 35.31]], "sites_fractional": [["Ga", 0.9724, 0.0052, 0.4097], ["In", 0.1934, 0.1683, 0.4258], ["Ga", 0.9946, 0.4792, 0.4142], ["In", 0.2689, 0.7689, 0.4185], ["Ga", 0.4998, 0.9892, 0.4139], ["In", 0.7675, 0.2915, 0.4204], ["Ga", 0.489, 0.5285, 0.4219], ["In", 0.7815, 0.7723, 0.4148], ["As", 0.1217, 0.3515, 0.3791], ["As", 0.3794, 0.1292, 0.379], ["As", 0.112, 0.8751, 0.3769], ["As", 0.3797, 0.6319, 0.3735], ["As", 0.6059, 0.3874, 0.3808], ["As", 0.8673, 0.1428, 0.3722], ["As", 0.6165, 0.8635, 0.3751], ["As", 0.8952, 0.6248, 0.3751], ["Ga", 0.9992, 0.2494, 0.3329], ["In", 0.2519, 0.0006, 0.3352], ["Ga", 0.0049, 0.7518, 0.3333], ["In", 0.2453, 0.4921, 0.3356], ["Ga", 0.4972, 0.254, 0.3366], ["In", 0.7456, 0.9991, 0.3337], ["Ga", 0.4994, 0.7479, 0.3321], ["In", 0.7477, 0.4995, 0.3359], ["As", 0.1151, 0.125, 0.292], ["As", 0.385, 0.375, 0.292], ["As", 0.1151, 0.625, 0.292], ["As", 0.385, 0.875, 0.292], ["As", 0.6151, 0.125, 0.292], ["As", 0.885, 0.375, 0.292], ["As", 0.6151, 0.625, 0.292], ["As", 0.885, 0.875, 0.292], ["Ga", 0.0, 0.0, 0.2502], ["In", 0.25, 0.25, 0.2502], ["Ga", 0.0, 0.5, 0.2502], ["In", 0.25, 0.75, 0.2502], ["Ga", 0.5, 0.0, 0.2502], ["In", 0.75, 0.25, 0.2502], ["Ga", 0.5, 0.5, 0.2502], ["In", 0.75, 0.75, 0.2502], ["As", 0.1151, 0.375, 0.2085], ["As", 0.385, 0.125, 0.2085], ["As", 0.1151, 0.875, 0.2085], ["As", 0.385, 0.625, 0.2085], ["As", 0.6151, 0.375, 0.2085], ["As", 0.885, 0.125, 0.2085], ["As", 0.6151, 0.875, 0.2085], ["As", 0.885, 0.625, 0.2085], ["Ga", 0.0, 0.25, 0.1668], ["In", 0.25, 0.0, 0.1668], ["Ga", 0.0, 0.75, 0.1668], ["In", 0.25, 0.5, 0.1668], ["Ga", 0.5, 0.25, 0.1668], ["In", 0.75, 0.0, 0.1668], ["Ga", 0.5, 0.75, 0.1668], ["In", 0.75, 0.5, 0.1668], ["As", 0.1151, 0.125, 0.1251], ["As", 0.385, 0.375, 0.1251], ["As", 0.1151, 0.625, 0.1251], ["As", 0.385, 0.875, 0.1251], ["As", 0.6151, 0.125, 0.1251], ["As", 0.885, 0.375, 0.1251], ["As", 0.6151, 0.625, 0.1251], ["As", 0.885, 0.875, 0.1251], ["Ga", 0.9951, 0.0002, 0.0842], ["In", 0.254, 0.2512, 0.0822], ["Ga", 0.9962, 0.5066, 0.0845], ["In", 0.2469, 0.7525, 0.0827], ["Ga", 0.5017, 0.9967, 0.0842], ["In", 0.7544, 0.2433, 0.0813], ["Ga", 0.5085, 0.4931, 0.0843], ["In", 0.7511, 0.7496, 0.0807], ["As", 0.1097, 0.383, 0.0445], ["As", 0.3986, 0.1242, 0.0421], ["As", 0.1127, 0.8834, 0.0426], ["As", 0.3877, 0.6073, 0.0386], ["As", 0.6196, 0.3763, 0.0384], ["As", 0.8884, 0.1148, 0.0379], ["As", 0.6063, 0.8723, 0.0406], ["As", 0.9021, 0.6381, 0.0377], ["Ga", 0.0085, 0.2564, 0.9986], ["In", 0.2279, 0.0381, 0.0063], ["Ga", 0.0287, 0.7661, 0.9916], ["In", 0.1903, 0.5366, 0.9988], ["Ga", 0.5095, 0.2269, 0.9925], ["In", 0.7256, 0.0084, 0.9967], ["Ga", 0.504, 0.7307, 0.9985], ["In", 0.8039, 0.4667, 0.0061], ["O", 0.2472, 0.6866, 0.5425], ["O", 0.916, 0.1472, 0.5908], ["Zn", 0.419, 0.4436, 0.998], ["O", 0.6884, 0.7777, 0.7487], ["Zr", 0.0801, 0.46, 0.6448], ["N", 0.0155, 0.4096, 0.7584], ["O", 0.3262, 0.5533, 0.8107], ["N", 0.8844, 0.3366, 0.9748], ["O", 0.0901, 0.5169, 0.4565], ["O", 0.9067, 0.5455, 0.6193], ["O", 0.4258, 0.2393, 0.5097], ["N", 0.6667, 0.673, 0.6357], ["Zr", 0.1294, 0.0129, 0.7142], ["Zn", 0.2554, 0.5062, 0.4523], ["Zr", 0.8354, 0.8459, 0.7303], ["O", 0.1894, 0.8599, 0.6923], ["O", 0.0422, 0.5481, 0.8787], ["O", 0.433, 0.8362, 0.5137], ["O", 0.0532, 0.989, 0.8363], ["O", 0.7543, 0.2125, 0.4727], ["Zr", 0.9278, 0.2577, 0.7182], ["Zn", 0.6079, 0.6429, 0.7348], ["O", 0.7229, 0.9286, 0.6923], ["Zr", 0.8004, 0.5816, 0.6595], ["Zn", 0.5799, 0.8889, 0.725], ["O", 0.5481, 0.4708, 0.5998], ["N", 0.2707, 0.6665, 0.4683], ["O", 0.1169, 0.6457, 0.6432], ["Zn", 0.9169, 0.1449, 0.4844], ["N", 0.1449, 0.1835, 0.9784], ["O", 0.049, 0.5451, 0.5324], ["Zr", 0.2058, 0.8911, 0.8275], ["Zn", 0.0865, 0.9867, 0.4887], ["O", 0.3896, 0.4169, 0.4475], ["O", 0.8689, 0.9129, 0.4332], ["Zr", 0.2439, 0.2855, 0.9397], ["Zn", 0.7513, 0.8269, 0.6424], ["O", 0.209, 0.9482, 0.9544], ["Zn", 0.526, 0.2171, 0.8463], ["N", 0.5466, 0.0739, 0.8739], ["Zn", 0.0492, 0.3822, 0.8797], ["O", 0.3491, 0.8303, 0.7989], ["Zn", 0.61, 0.0599, 0.9225], ["Zr", 0.8992, 0.5404, 0.7473], ["Zn", 0.393, 0.9885, 0.7822], ["Zr", 0.0345, 0.2232, 0.5597], ["O", 0.4923, 0.5737, 0.7631], ["N", 0.0263, 0.3641, 0.5959], ["N", 0.2037, 0.3402, 0.6595], ["Zn", 0.8763, 0.8739, 0.4892], ["Zn", 0.2439, 0.9104, 0.6418], ["N", 0.604, 0.6944, 0.5372], ["N", 0.7212, 0.9357, 0.9385], ["O", 0.2107, 0.4017, 0.8604], ["O", 0.174, 0.3266, 0.5209], ["O", 0.9618, 0.3507, 0.6704], ["N", 0.853, 0.1582, 0.6762], ["Zn", 0.669, 0.2872, 0.7773], ["O", 0.9785, 0.0422, 0.9127], ["Zr", 0.5149, 0.0641, 0.6187], ["O", 0.1165, 0.2034, 0.8221], ["O", 0.2382, 0.512, 0.5992], ["Zn", 0.9159, 0.4905, 0.5687], ["O", 0.4255, 0.6729, 0.5944], ["Zn", 0.7607, 0.2455, 0.9669], ["N", 0.3958, 0.3145, 0.9694], ["Zr", 0.0516, 0.7241, 0.6912], ["O", 0.2582, 0.1289, 0.704], ["O", 0.3104, 0.0539, 0.8247], ["Zn", 0.6776, 0.7908, 0.9513], ["O", 0.7402, 0.5431, 0.716], ["O", 0.2636, 0.6558, 0.8981], ["O", 0.4128, 0.7937, 0.9615], ["N", 0.1261, 0.7254, 0.8267], ["Zr", 0.4165, 0.4138, 0.7774], ["O", 0.1159, 0.0737, 0.5341], ["O", 0.3157, 0.1875, 0.8975], ["Zn", 0.9386, 0.3969, 0.8087], ["N", 0.5259, 0.6077, 0.4667], ["Zr", 0.7702, 0.3465, 0.517], ["O", 0.886, 0.4064, 0.4416], ["O", 0.0952, 0.2302, 0.9004], ["O", 0.6547, 0.4304, 0.4809], ["Zn", 0.3966, 0.4995, 0.5868], ["O", 0.3513, 0.0331, 0.5422], ["Zn", 0.3927, 0.0208, 0.8742], ["Zn", 0.1509, 0.4385, 0.5611], ["O", 0.2842, 0.8934, 0.8819], ["Zr", 0.6218, 0.3213, 0.5997], ["Zr", 0.4041, 0.9814, 0.4864], ["O", 0.5591, 0.8964, 0.6309], ["O", 0.0489, 0.826, 0.4966], ["O", 0.4869, 0.7496, 0.7027], ["O", 0.9263, 0.302, 0.8508], ["Zn", 0.1126, 0.5912, 0.9248], ["Zr", 0.1265, 0.6743, 0.5034], ["Zr", 0.7823, 0.0346, 0.5737], ["Zr", 0.9942, 0.1448, 0.8619], ["N", 0.604, 0.0101, 0.5616], ["N", 0.4189, 0.3079, 0.8223], ["O", 0.9799, 0.5543, 0.6932], ["Zn", 0.218, 0.9675, 0.5648], ["O", 0.6119, 0.3031, 0.5387], ["N", 0.5528, 0.0283, 0.4632], ["Zr", 0.2719, 0.1857, 0.5273], ["O", 0.626, 0.6663, 0.9743], ["Zn", 0.1188, 0.7393, 0.7717], ["Zr", 0.4925, 0.3928, 0.4958], ["N", 0.1571, 0.8529, 0.5962], ["N", 0.4807, 0.0145, 0.7387], ["Zn", 0.0029, 0.8758, 0.6005], ["N", 0.8563, 0.9211, 0.6121], ["Zn", 0.3987, 0.036, 0.6913], ["O", 0.5532, 0.1291, 0.6716], ["Zn", 0.5794, 0.8562, 0.5453], ["Zn", 0.3112, 0.733, 0.7064], ["Zn", 0.7083, 0.0904, 0.6772], ["O", 0.8906, 0.5595, 0.805], ["Zr", 0.2143, 0.58, 0.8508], ["N", 0.8329, 0.0154, 0.5153], ["O", 0.8879, 0.791, 0.8676], ["Zn", 0.9262, 0.0179, 0.6566], ["O", 0.1784, 0.4425, 0.9467], ["O", 0.3265, 0.7539, 0.6499], ["Zr", 0.2729, 0.2428, 0.8448], ["N", 0.1828, 0.6542, 0.7293], ["N", 0.9399, 0.2849, 0.5154], ["O", 0.7849, 0.3476, 0.5787], ["Zr", 0.5034, 0.748, 0.644], ["O", 0.7023, 0.1561, 0.6118], ["Zr", 0.8631, 0.2771, 0.6295], ["Zr", 0.2741, 0.8016, 0.9326], ["O", 0.0909, 0.0725, 0.6558], ["N", 0.1485, 0.6866, 0.9681], ["O", 0.1488, 0.9258, 0.7678], ["Zn", 0.6666, 0.3813, 0.7056], ["Zn", 0.1213, 0.2712, 0.7708], ["Zn", 0.257, 0.3088, 0.7079], ["O", 0.2086, 0.1949, 0.5839], ["Zn", 0.395, 0.6845, 0.7851], ["N", 0.3487, 0.0386, 0.6378], ["O", 0.3676, 0.9083, 0.4348], ["Zn", 0.11, 0.0742, 0.9383], ["O", 0.8646, 0.7353, 0.6779], ["Zr", 0.8781, 0.9068, 0.9104], ["Zr", 0.6882, 0.6133, 0.4957], ["N", 0.0359, 0.1444, 0.7438], ["N", 0.0424, 0.0898, 0.4484], ["Zr", 0.2439, 0.6907, 0.6032], ["O", 0.8069, 0.5143, 0.5261], ["O", 0.677, 0.2161, 0.8228], ["O", 0.7209, 0.379, 0.6516], ["N", 0.2607, 0.3642, 0.7573], ["Zn", 0.1642, 0.5001, 0.7475], ["Zn", 0.6924, 0.074, 0.8483], ["O", 0.4822, 0.218, 0.5938], ["O", 0.8766, 0.9374, 0.7767], ["O", 0.4117, 0.4964, 0.5305], ["N", 0.5488, 0.327, 0.7411], ["O", 0.8401, 0.0311, 0.8596], ["Zn", 0.5346, 0.1484, 0.5412], ["Zn", 0.9675, 0.6618, 0.8417], ["Zr", 0.4156, 0.6681, 0.5098], ["Zn", 0.6974, 0.0504, 0.4846], ["Zn", 0.6147, 0.6206, 0.5854], ["Zn", 0.0182, 0.0319, 0.7829], ["O", 0.9403, 0.8243, 0.9544], ["O", 0.9542, 0.7135, 0.7461], ["O", 0.7975, 0.3339, 0.745], ["O", 0.7864, 0.7338, 0.4726], ["Zn", 0.8908, 0.8975, 0.8274], ["O", 0.2708, 0.1016, 0.4753], ["Zr", 0.2203, 0.1731, 0.6406], ["N", 0.6336, 0.151, 0.9693], ["Zn", 0.0199, 0.4087, 0.4922], ["Zn", 0.5225, 0.1708, 0.732], ["O", 0.9796, 0.9117, 0.6998]]}, "definitions": "The barrier for holes is the channel's valence edge less the insulator's, and that for electrons is the insulator's conduction edge less the channel's. By our own rule, the glass's valence edge passes over one filled level for every 20 anions, which in oxides usually puts it 0.2 to 0.7 eV under the highest, and with nitrogen can put it further. Its conduction edge passes over up to as many empty levels that are spread over fewer than ten atoms.", "run_times": ["r²SCAN and HSE06 on the channel's crystal in our DFT code (8 atoms): 279 s on 16 vCPUs (AMD EPYC).", "melt, quench and vibrations of the glass with PET-MAD, 6 runs (122 atoms): 2,447 to 2,571 s each on 4 vCPUs (AMD EPYC).", "r²SCAN relaxation of the glass in our DFT code, 6 runs (122 atoms): 163 to 595 s each on 16 vCPUs (AMD EPYC, Intel Xeon).", "levels of the glass in our DFT code, once with HSE06 and twice with dielectric-dependent PBE0, 6 runs (122 atoms): 713 to 1,082 s each on 16 vCPUs (Intel Xeon).", "melt and quench of the insulator on the channel with PET-MAD, 10 runs (265 atoms): 601 to 1,542 s each on 16 vCPUs (AMD EPYC, Intel Xeon).", "r²SCAN relaxation of the stack in our DFT code, 10 runs (265 atoms): 238 to 955 s each on 16 vCPUs (AMD EPYC, Intel Xeon)."]}